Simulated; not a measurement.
{"formula": "Ni11Ge2Te4", "space_group": "P4mm", "property": "magnetic ground state among collinear orders", "method": {"name": "r²SCAN+rVV10", "program": "dft", "known_error": "On metals of V to Ni other than oxides and halides in our tests, it told rightly whether a magnet has a net moment or is an antiferromagnet in 82 of 96, made strong magnets' net moments 14% too large on average, and gave moments to 13 of 22 that have no magnetic order. Its competing phases and elements may have used any of our builds. Put on one zero, their energies agreed within 0.13 meV per atom in nine of ten, but about one magnetic run in fifty ended in another state."}, "notes": ["The moments are spins alone, and a site's is that within a sphere whose radius is about 0.4 of its atom's shortest bond.", "A label such as Ni1 counts that element's sites, in the structure's order.", "The values with spin–orbit coupling rest on a further run, with no atom moved and the spins started along c. All the others leave it out.", "Moments that are too large can reverse the polarisation's sign, as they do in iron.", "In our tests, without rVV10, r²SCAN made most magnetic metals' net moments too large, a few by over half. A weak moment can be several times too large, and even a large one may not be real."], "caution": "Some of these results are doubtful; see the notes after them.", "structure": {"cell": {"a": 3.672, "c": 18.973}, "sites": [["Ni", "1a", 0, 0, 0], ["Ni", "1a", 0, 0, 0.3057], ["Ni", "1b", 0.5, 0.5, 0.4966], ["Ni", "2c", 0.5, 0, 0.0869], ["Ni", "2c", 0.5, 0, 0.409], ["Ni", "2c", 0.5, 0, 0.5834], ["Ni", "2c", 0.5, 0, 0.9133], ["Ge", "1a", 0, 0, 0.4954], ["Ge", "1b", 0.5, 0.5, 0.0001], ["Te", "1a", 0, 0, 0.174], ["Te", "1a", 0, 0, 0.8249], ["Te", "1b", 0.5, 0.5, 0.3152], ["Te", "1b", 0.5, 0.5, 0.6719]], "relaxed_in": "r²SCAN+rVV10", "starting_structure": "a calculated one from the Materials Project"}, "values": {"magnetic_order": "ferrimagnetic", "kind_of_order_is_decided_in_this_method": false, "net_moment_μB_per_formula_unit": 0.39, "magnetisation_T": 0.018, "site_moments_μB": {"Ni1": -0.05, "Ni4": 0.12, "Ni5": 0.06, "Ni6": -0.15, "Ni7": 0.17}, "spin_polarisation_at_fermi_level_percent": -2, "with_spin_orbit": {"sizes_of_spin_moments_μB": {"Ni": {"from": 0.0, "to": 0.17}}, "net_spin_moment_μB_per_formula_unit": 0.22}, "without_it_on_the_same_k_points": {"sizes_of_spin_moments_μB": {"Ni": {"from": 0.0, "to": 0.17}}, "net_spin_moment_μB_per_formula_unit": 0.2}, "list_of_orders": [{"order": "spins opposed in all of the Ni4–Ni7 pairs at 3.28 Å", "energy_meV_per_magnetic_atom": -0.2}, {"order": "parallel spins", "energy_meV_per_magnetic_atom": 0}, {"order": "parallel spins (0.1 μB on Ni)", "energy_meV_per_magnetic_atom": 0.0}, {"order": "no moments", "energy_meV_per_magnetic_atom": 0.4}]}, "ground_state": {"method": "r²SCAN+rVV10", "program": "dft", "energy_above_hull_meV_per_atom": 22}, "notes_on_the_results": {"notes": ["By their coarse meshes of k-points, the list's energies can be several meV off.", "The polarisation is averaged over about 0.1 eV, and is negative since it favours the minority spin.", "The magnetic order is undecided, since the lowest states are too close to rank with confidence. One of them has opposed spins and no net moment, and the values are for another. Spins are parallel out to 6.15 Å, and opposed in all of the Ni6–Ni7 pairs at 6.26 Å and in none of the Ni4–Ni7 pairs at 6.67 Å. DFT often gives a metal weak moments that the real one lacks, so this one's may not be real.", "No state is clearly lower than this one, of those found from ten collinear starts. The list's distances and energies, per magnetic atom, are from rougher runs with fewer k-points, on the structure relaxed from parallel spins. With the two compared states relaxed and with the full k-points, the best other state whose large spins aren't parallel lies 0.3 meV per magnetic atom higher. One rougher run, whose opposed spins are slight within the atomic spheres, ended 0.1 meV per magnetic atom below parallel spins, and isn't counted among the other states. The atoms that count as magnetic here are 6/11 of the Ni."]}}